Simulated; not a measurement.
{"formula": "Li2CaAt4", "space_group": "C2/m", "property": "band gap", "method": {"name": "HSE06, without phonons or spin–orbit coupling, but for the values that name the coupling", "program": "dft", "known_error": "We have no test against measurement on compounds of At, and in our tests on ten ionic halides to which it gave 4 to 6 eV, HSE06 was 1.1 to 2.6 eV narrower than the measured band gap."}, "notes": ["The change that spin–orbit coupling makes to the gap is from HSE06 made self-consistent with it.", "The remaining notes are on the crystal's structure and ground state.", "Nearly all the compounds of At from which the hull is built are copies of like elements' compounds, so a missing competing phase is likelier than usual.", "Spin–orbit coupling, left out unless a result names it, is strong in At. In our r²SCAN tests it raised four astatides' formation energies by 0.2 eV per At atom, lowered KAtF₄'s by as much, and narrowed the astatides' gaps by up to 0.9 eV."], "caution": "The crystal's structure or ground state is in some doubt; see the notes after the results.", "structure": {"cell": {"a": 16.214, "b": 4.505, "c": 7.605, "beta": 115.75}, "sites": [["Li", "4i", 0.2667, 0, 0.3158], ["Ca", "2a", 0, 0, 0], ["At", "4i", 0.1236, 0, 0.4601], ["At", "4i", 0.3651, 0, 0.0315]], "relaxed_in": "r²SCAN+rVV10", "starting_structure": "a guess, made by putting other elements into another crystal's structure, with its cell estimated from like compounds, by learned potentials and a fit to DFT's volumes"}, "values": {"band_gap_eV": 3.58, "gap_type": "direct", "valence_top_at": "Γ", "conduction_bottom_at": "Γ", "least_direct_gap_eV": 3.58, "band_gap_with_spin_orbit_eV": 2.62, "least_direct_gap_with_spin_orbit_eV": 2.62}, "ground_state": {"method": "r²SCAN+rVV10", "program": "dft", "energy_above_hull_meV_per_atom": 26, "band_gap_eV": 3.39, "band_gap_with_spin_orbit_eV": 2.53, "magnetic_order": "none"}, "notes_on_the_results": {"notes": ["The remaining notes are on the crystal's structure and ground state.", "The crystal's relaxation moved far from the starting structure.", "The crystal's relaxation began from a learned potential's guess, far from the starting structure, from which it couldn't be completed."]}, "run_times": {"this_property": ["HSE06 single point with band energies (7 atoms, 36 k-points, bands at 4 k-points): 32 s on 16 vCPUs (Intel Xeon).", "HSE06 single point (7 atoms, 16 k-points): 14 s on 16 vCPUs (Intel Xeon).", "HSE06+SOC single point (7 atoms, 16 k-points): 2.3 min on 16 vCPUs (Intel Xeon).", "Together these used 49 vCPU-minutes."]}}